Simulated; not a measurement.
{"formula": "Ca4Mn3AlO10", "space_group": "Pm", "property": "effective masses", "method": {"name": "r²SCAN+U without spin–orbit coupling or phonons, as the bare bands' conductivity masses, averaged over each edge's carriers at 300 K", "program": "The DFT code and BoltzTraP2 26.3.1", "known_error": "We have no test on magnets, whose masses depend strongly on the functional and the U."}, "notes": ["A carrier's mass is the harmonic mean over directions.", "The distance to the next band is the least at one k-point, among the states within 0.1 eV of the edge.", "A density-of-states mass is that of one band with both spins which would hold as many carriers.", "The moments are held in their order, which a real crystal may have lost at 300 K. Another order, even of nearly the same energy, can halve or double a heavy mass.", "These masses can depend strongly on the U, and with the same U two codes differed by a quarter in one of our tests. Real carriers in such a crystal may hop as small polarons, which are left out.", "Coordinates of k are in the reciprocal axes of the conventional cell.", "The remaining notes are on the crystal's structure and ground state.", "In our tests on oxides, the gap in r²SCAN with a U missed measured ones by 0.5 eV on average, and was about as often too wide as too narrow.", "r²SCAN+U can choose the wrong magnetic order, or give one to a crystal that really has none."], "caution": "Some of these results are doubtful; see the notes after them.", "values": {"electron_mass_mₑ": 0.64, "electron_masses_by_direction_mₑ": {"along b": 0.54, "at 12° from c": 0.59, "at 12° from the normal to the bc plane": 0.88}, "electron_density_of_states_mass_mₑ": 0.39, "effective_density_of_conduction_states_at_300_K_per_cm3": 6.1e+18, "conduction_bottom_at": "Γ", "distance_to_the_next_conduction_band_of_its_spin_eV": 0.46, "distance_to_the_conduction_bottom_of_the_other_spin_eV": 0.22, "hole_mass_mₑ": 2.0, "hole_masses_by_direction_mₑ": {"along b": 0.97, "at 2° from a": 3.1, "at 2° from the normal to the ab plane": 7.5}, "hole_density_of_states_mass_mₑ": 1.8, "effective_density_of_valence_states_at_300_K_per_cm3": 6.3e+19, "valence_top_at": "zone-boundary point k = (0.5, 0.5, −0.5)", "distance_to_the_next_valence_band_of_its_spin_eV": 0.12, "distance_to_the_valence_top_of_the_other_spin_eV": 0.12}, "structure": {"cell": {"a": 7.429, "b": 7.506, "c": 7.768, "beta": 92.02}, "sites": [["Ca", "2c", 0, 0.2299, 0], ["Ca", "2c", 0.0445, 0.2369, 0.4438], ["Ca", "2c", 0.5265, 0.2323, 0.5006], ["Ca", "2c", 0.5318, 0.2365, 0.9606], ["Mn", "1a", 0.2897, 0, 0.2351], ["Mn", "1a", 0.284, 0, 0.737], ["Mn", "1a", 0.7662, 0, 0.2352], ["Mn", "1a", 0.7837, 0, 0.7386], ["Mn", "1b", 0.2754, 0.5, 0.1903], ["Mn", "1b", 0.7474, 0.5, 0.241], ["Al", "1b", 0.223, 0.5, 0.7453], ["Al", "1b", 0.8065, 0.5, 0.6832], ["O", "1a", 0.0287, 0, 0.2116], ["O", "1a", 0.0352, 0, 0.7715], ["O", "1a", 0.2668, 0, 0.4836], ["O", "1a", 0.3256, 0, -0.0073], ["O", "1a", 0.5353, 0, 0.7121], ["O", "1a", 0.7457, 0, -0.0083], ["O", "1a", 0.7883, 0, 0.4852], ["O", "1b", 0.0176, 0.5, 0.259], ["O", "1b", 0.028, 0.5, 0.6092], ["O", "1b", 0.1477, 0.5, 0.9548], ["O", "1b", 0.5161, 0.5, 0.1092], ["O", "1b", 0.6671, 0.5, 0.4932], ["O", "2c", 0.3051, 0.2553, 0.2606], ["O", "2c", 0.33, 0.2969, 0.7116], ["O", "2c", 0.7502, 0.2505, 0.2306], ["O", "2c", 0.7729, 0.2979, 0.7889]], "relaxed_in": "r²SCAN+U (U = 1.7 eV on Mn)", "starting_structure": "a calculated one from the Materials Project"}, "ground_state": {"method": "r²SCAN+U", "program": "dft", "energy_above_hull_meV_per_atom": 68, "magnetic_order": "ferrimagnetic"}, "notes_on_the_results": {"notes": ["The gap of these bands, 0.38 eV, is well under HSE06's, 1.69, but HSE06 can overstate the gaps of such compounds, so either may be the nearer.", "The real crystal may be a metal, without these band edges.", "The remaining notes are on the crystal's structure and ground state.", "In rougher runs, whose k-points may differ, another magnetic order lies only 1.9 meV per Mn above the one that is given, and has a gap in r²SCAN+U that is about 0.3 eV wider."]}, "run_times": {"this_property": ["r²SCAN+U single point with band energies, 7 runs (36 atoms, 96 k-points, spin-polarised): from 98 s (bands at 46 k-points) to 5.1 min (bands at 256 k-points) on 16 vCPUs (AMD EPYC), summing to 27 min.", "BoltzTraP2, band interpolation and Boltzmann transport (36 atoms, 8 bands, 548 irreducible k-points): 5 s on 4 vCPUs (AMD EPYC).", "Together these used 7.1 vCPU-hours."]}}